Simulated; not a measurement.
{"material": "Zr₅Ge₃ on InP(110)", "family": "metallic compounds on III–V and II–VI semiconductors", "design": {"semiconductor": "InP", "face": "(110)", "contact": "Zr5Ge3"}, "name": "Zr₅Ge₃ on InP(110)", "semiconductor": "InP", "semiconductor_face": "(110)", "contact": "Zr5Ge3", "contact_structure": "Mn₅Si₃ type", "contact_space_group": "P6_3/mcm", "spin": "none, so any magnetic order is left out", "terminating_element": null, "segregated_element": null, "method": "Periodic cells of alternating semiconductor and contact, each with two interfaces and its own orientation of the contact, which takes the strain. The learned potential PET-MAD chose each cell's endings and arrangement. Our DFT code then relaxed all but the semiconductor's middle in r²SCAN (PAW, 480 eV). A barrier joins r²SCAN's Fermi level to the bulk's HSE06 band edges through the electrostatic potential in that middle, with spin–orbit coupling in the valence edge. It and the interface energy are means of the cell's two interfaces. The interface energy is against the bulk semiconductor and the strained contact, whose strain energy is the learned potential's, at the chemical potentials given, which are in the middle of any range that is left free, and against the pure element for any added atoms. That with no reservoir has each cell at the potentials that favour it least, of those that the two crystals allow. A relaxation has settled once its forces are under 0.12 eV/Å and the next step promises under 0.03 eV, or once they are under 0.35 eV/Å and two steps have gained under 0.03 eV.", "check_against_measurements": {"summary": "This method failed its comparison with measurements on such contacts. Against 47 published barriers of cleanly laid contacts on III–V crystals, nearly all pure metals and two on an antimony-covered face, it was 0.30 eV off (root mean square), and 0.19 eV too low on average. The difference between two contacts on one crystal was 0.22 eV off, which is worse than the 0.17 eV of predicting none, though the difference between two semiconductors under one metal did beat that. These compounds, the ordered alloys and interface energies are unchecked. So these values are this method's, and aren't known to be a real contact's.", "properties": {}}, "notes": ["every interface is clean and at 0 K; the search lets the outer 3 to 4 Å of each crystal mix, which for a reactive metal can take up most or all of the contact, as that may be only 11 Å thick", "the search is short and can miss the lowest arrangement, and the barriers have no image lowering or band bending", "the k-mesh is shifted to leave out the zone's centre, so states at a band's very edge aren't sampled; a negative barrier means that the Fermi level lies in the band, and its size is rough", "VASP supplied the band edges' small steps from the k-mesh to the true extrema, and the spin–orbit shift"], "caution": "Some of these results are doubtful; see the notes after them.", "electron_barrier_eV": 0.17, "hole_barrier_eV": 1.17, "hse06_band_gap_eV": 1.34, "interface_energy_J_per_m2": -0.18, "interface_energy_with_no_reservoir_J_per_m2": 0.35, "values_are": "means over the cells", "cells_without_a_result": 0, "barrier_standard_error_eV": 0.14, "barrier_standard_error_is": "from the 0.14 eV by which such a contact's cells usually scatter", "chemical_potentials_against_the_elements_eV": {"In": -0.38, "P": -0.38, "Zr": -0.71, "Ge": -1.18}, "cells": [{"contact_face": "(10-10)", "contact_strains_percent": [5.1, 3.3], "area_angstrom2": 49.3, "formula": "Ge12In21P26Zr22", "electron_barrier_eV": 0.17, "hole_barrier_eV": 1.17, "interface_energy_J_per_m2": -0.18, "rough_electron_barriers_at_the_semiconductors_upper_and_lower_faces_from_the_field_in_its_middle_eV": [0.23, 0.11], "k_mesh": [4, 4, 1], "largest_force_eV_per_angstrom": 0.085, "relaxation_settled": true, "thickest_mixed_layer_angstrom": 0.4, "contact_atoms": 34, "contact_atoms_over_3.6_angstrom_from_the_semiconductors": 16, "structure_from_the_learned_potential": {"lattice_angstrom": [[0.0, 5.904, 0.0], [-8.349, 0.0, 0.0], [-2.795, 0.007, 37.756]], "species": ["Ge", "Ge", "Zr", "Zr", "Zr", "Zr", "P", "P", "Zr", "Zr", "Ge", "P", "P", "In", "P", "In", "P", "In", "P", "In", "In", "In", "P", "P", "In", "In", "P", "P", "In", "In", "P", "P", "In", "In", "P", "P", "In", "In", "P", "P", "In", "In", "P", "P", "P", "In", "In", "P", "In", "In", "P", "P", "P", "P", "In", "Zr", "Zr", "P", "Ge", "Zr", "Zr", "Zr", "Zr", "Ge", "Ge", "Ge", "Ge", "Zr", "Zr", "Zr", "Zr", "Ge", "Ge", "Zr", "Zr", "Zr", "Zr", "Zr", "Zr", "Ge", "Ge"], "cartesian_positions_angstrom": [[-3.385, 2.945, -14.555], [-0.022, 5.858, -14.533], [-5.855, 1.44, -14.164], [-5.86, 4.412, -14.02], [-2.835, 0.086, -13.528], [-0.608, 2.892, -13.525], [-6.72, 2.741, -12.037], [-1.738, 4.437, -11.861], [-3.857, 2.957, -11.759], [-7.971, 5.903, -11.745], [-5.031, 5.915, -11.685], [-1.702, 1.486, -11.48], [-4.273, 4.492, -9.59], [-6.357, 3.009, -9.385], [-8.307, 4.612, -9.364], [-1.98, 3.057, -9.249], [-6.227, 1.488, -7.351], [-4.173, 5.873, -7.341], [-2.087, 1.454, -7.279], [-8.313, 0.04, -7.245], [-2.087, 2.952, -5.218], [-6.262, 2.952, -5.218], [-4.174, 4.428, -5.218], [0.0, 4.428, -5.218], [0.0, 0.0, -3.131], [-4.174, 0.0, -3.131], [-2.087, 1.476, -3.131], [-6.262, 1.476, -3.131], [-6.262, 2.952, -1.044], [-2.087, 2.952, -1.044], [0.0, 4.428, -1.044], [-4.174, 4.428, -1.044], [-4.174, 0.0, 1.044], [0.0, 0.0, 1.044], [-6.262, 1.476, 1.044], [-2.087, 1.476, 1.044], [-2.087, 2.952, 3.131], [-6.262, 2.952, 3.131], [-4.174, 4.428, 3.131], [0.0, 4.428, 3.131], [0.0, 0.0, 5.218], [-4.174, 0.0, 5.218], [-2.087, 1.476, 5.218], [-6.262, 1.476, 5.218], [-0.005, 4.322, 7.18], [-6.215, 2.928, 7.328], [-2.145, 2.925, 7.354], [-4.174, 4.459, 7.368], [-8.278, 0.175, 8.955], [-4.286, 0.032, 9.473], [-6.29, 1.616, 9.515], [-2.048, 1.44, 9.559], [-8.264, 4.46, 10.918], [-4.482, 4.39, 11.843], [-1.451, 2.735, 11.874], [-6.453, 2.803, 12.079], [-2.383, 5.812, 12.164], [-4.364, 1.436, 12.176], [-7.772, 0.215, 12.424], [-5.495, 5.824, 13.965], [-3.468, 3.007, 14.023], [-0.332, 4.418, 14.555], [-0.378, 1.466, 14.585], [-6.192, 2.931, 14.92], [-2.827, 5.869, 14.955], [-1.938, 2.959, 16.454], [-7.054, 5.89, 16.435], [-4.513, 4.409, 16.796], [-4.498, 1.46, 16.784], [-7.648, 2.947, 17.403], [-1.34, 5.878, 17.417], [-5.445, 2.926, 19.093], [-3.555, 5.892, 19.093], [-2.534, 2.941, 19.106], [-6.468, 5.882, 19.09], [-7.664, 2.926, 20.755], [-1.35, 5.888, 20.767], [-4.5, 1.463, 21.396], [-4.502, 4.417, 21.389], [-7.066, 5.854, 21.737], [-1.936, 2.952, 21.75]]}, "structure_relaxed_in_r2scan": {"lattice_angstrom": [[0.0, 5.904, 0.0], [-8.349, 0.0, 0.0], [-2.785, -0.027, 37.784]], "species": ["Ge", "Ge", "Zr", "Zr", "Zr", "Zr", "P", "P", "Zr", "Zr", "Ge", "P", "P", "In", "P", "In", "P", "In", "P", "In", "In", "In", "P", "P", "In", "In", "P", "P", "In", "In", "P", "P", "In", "In", "P", "P", "In", "In", "P", "P", "In", "In", "P", "P", "P", "In", "In", "P", "In", "In", "P", "P", "P", "P", "In", "Zr", "Zr", "P", "Ge", "Zr", "Zr", "Zr", "Zr", "Ge", "Ge", "Ge", "Ge", "Zr", "Zr", "Zr", "Zr", "Ge", "Ge", "Zr", "Zr", "Zr", "Zr", "Zr", "Zr", "Ge", "Ge"], "cartesian_positions_angstrom": [[-3.38, 2.945, -14.558], [-0.033, 5.86, -14.537], [-5.855, 1.455, -14.174], [-5.86, 4.426, -14.06], [-2.802, 0.094, -13.517], [-0.605, 2.874, -13.506], [-6.677, 2.797, -12.081], [-1.734, 4.421, -11.89], [-3.824, 2.99, -11.757], [-8.003, 5.925, -11.717], [-5.066, 5.963, -11.73], [-1.696, 1.499, -11.434], [-4.29, 4.489, -9.586], [-6.368, 2.985, -9.396], [-8.321, 4.6, -9.365], [-2.019, 3.081, -9.232], [-6.235, 1.491, -7.329], [-4.188, 5.868, -7.361], [-2.099, 1.452, -7.28], [-8.316, 0.044, -7.253], [-2.087, 2.952, -5.218], [-6.262, 2.952, -5.218], [-4.174, 4.428, -5.218], [0.0, 4.428, -5.218], [0.0, 0.0, -3.131], [-4.174, 0.0, -3.131], [-2.087, 1.476, -3.131], [-6.262, 1.476, -3.131], [-6.262, 2.952, -1.044], [-2.087, 2.952, -1.044], [0.0, 4.428, -1.044], [-4.174, 4.428, -1.044], [-4.174, 0.0, 1.044], [0.0, 0.0, 1.044], [-6.262, 1.476, 1.044], [-2.087, 1.476, 1.044], [-2.087, 2.952, 3.131], [-6.262, 2.952, 3.131], [-4.174, 4.428, 3.131], [0.0, 4.428, 3.131], [0.0, 0.0, 5.218], [-4.174, 0.0, 5.218], [-2.087, 1.476, 5.218], [-6.262, 1.476, 5.218], [-0.004, 4.323, 7.161], [-6.213, 2.925, 7.356], [-2.148, 2.936, 7.373], [-4.181, 4.47, 7.37], [-8.31, 0.206, 8.916], [-4.267, 0.053, 9.483], [-6.299, 1.604, 9.544], [-2.062, 1.479, 9.553], [-8.346, 4.492, 10.874], [-4.47, 4.409, 11.845], [-1.381, 2.718, 11.97], [-6.454, 2.85, 12.082], [-2.358, 5.795, 12.181], [-4.346, 1.452, 12.162], [-7.708, 0.056, 12.482], [-5.426, 5.834, 13.928], [-3.462, 2.977, 13.999], [-0.292, 4.365, 14.6], [-0.342, 1.431, 14.568], [-6.157, 2.878, 14.917], [-2.801, 5.847, 14.955], [-1.948, 2.921, 16.445], [-7.015, 5.883, 16.434], [-4.501, 4.382, 16.835], [-4.482, 1.434, 16.819], [-7.646, 2.943, 17.389], [-1.315, 5.84, 17.402], [-5.454, 2.908, 19.103], [-3.515, 5.859, 19.106], [-2.49, 2.909, 19.111], [-6.471, 5.89, 19.097], [-7.666, 2.911, 20.782], [-1.319, 5.839, 20.798], [-4.486, 1.435, 21.388], [-4.484, 4.389, 21.386], [-7.029, 5.839, 21.764], [-1.934, 2.924, 21.783]]}}], "notes_on_the_results": {"notes": ["in cell 1 the two interfaces together are rich in the semiconductor's anions, as the search could choose among a face's endings and add atoms; a real contact with fewer to draw on could have another barrier", "a negative interface energy may mean that the two crystals gain by reacting, or may come from where a free chemical potential was put in its range. The barrier is that of the arrangements found, and another search could give a different one", "the search could add or remove atoms at the chemical potentials given, as if from a reservoir, and the interface energy includes what that gained; had the two crystals been their only source, with pure elements left over, the same cells would give 0.35 J/m², or less if those elements reacted in turn"]}, "run_times": ["structure search with the learned potential PET-MAD (81 atoms): 399 s on 16 vCPUs (Intel Xeon).", "r²SCAN relaxation in our DFT code (81 atoms): 90 s on 16 vCPUs (AMD EPYC).", "r²SCAN single point in our DFT code (81 atoms): 132 s on 16 vCPUs (AMD EPYC)."]}